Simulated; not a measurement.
{"series": "Ions by the loss of F from WFClₙ, in the gas", "what_changes": "the number of Cl ligands, n", "about": "These values are gathered from the members' own records, and the series may have further members that aren't given here. A pair of members is compared in the methods that have both. The methods disagree on it if two put it in opposite orders, each by more than any stated margin, and it's otherwise too close to tell if one is within that margin. Signs are counted likewise. A percentage is null where the mean size is within the margin. Agreement between methods doesn't show that they're right.", "quantities": [{"quantity": "the threshold at 0 K of dissociative attachment, with the electron on what is lost, in eV", "methods_and_checks": ["A threshold is the least energy that an electron has to bring for the parts at rest, with no barrier or resonance calculated, and a negative one means that the step gives out energy. Single points in PySCF, in a triple-zeta basis with diffuse functions (quadruple zeta for CCSD(T)), on ωB97X-D3(BJ) structures, with a shared spin–orbit shift and, unless the value is vertical, zero-point energy. A member may never have been made. Each ion has the lowest form that any start reached. Other isomers weren't searched for, and may lie lower. Thresholds of attachment aren't checked against measurements."], "members": [{"member": "e⁻ + WF → W + F⁻", "note": "The quintet of W lies too close to its septet to be sure of its spin.", "ωB97M-V": 2.12, "PBE0-D3(BJ)": 2.03, "r²SCAN-D4": 2.14, "B2GP-PLYP-D3(BJ)": 2.12, "CCSD(T)": 2.0}, {"member": "e⁻ + WFCl → WCl + F⁻", "note": "The methods disagree on the spin of WFCl: the quintet is lower in PBE0-D3(BJ) and r²SCAN-D4, by up to 0.44 eV. The relaxed WFCl is taken as the triplet in every method. The methods disagree on the spin of WFCl: the singlet is lower in r²SCAN-D4, by up to 0.13 eV. The relaxed WFCl is taken as the triplet in every method. Its own record has more doubts.", "ωB97M-V": 2.9, "PBE0-D3(BJ)": 2.42, "r²SCAN-D4": 2.37, "B2GP-PLYP-D3(BJ)": 2.8, "CCSD(T)": 2.68}, {"member": "e⁻ + WFCl2 → WCl2 + F⁻", "note": "The triplet of WCl2 lies too close to its quintet to be sure of its spin.", "ωB97M-V": 2.42, "PBE0-D3(BJ)": 2.4, "r²SCAN-D4": 2.52, "B2GP-PLYP-D3(BJ)": 2.4, "CCSD(T)": 2.34}, {"member": "e⁻ + WFCl3 → WCl3 + F⁻", "ωB97M-V": 1.74, "PBE0-D3(BJ)": 1.77, "r²SCAN-D4": 1.96, "B2GP-PLYP-D3(BJ)": 1.75, "CCSD(T)": 1.66}, {"member": "e⁻ + WFCl4 → WCl4 + F⁻", "ωB97M-V": 0.9, "PBE0-D3(BJ)": 1.01, "r²SCAN-D4": 1.21, "B2GP-PLYP-D3(BJ)": 0.99, "CCSD(T)": 0.95}, {"member": "e⁻ + WFCl5 → WCl5 + F⁻", "ωB97M-V": 0.24, "PBE0-D3(BJ)": 0.5, "r²SCAN-D4": 0.86, "B2GP-PLYP-D3(BJ)": 0.51, "CCSD(T)": 0.39}], "agreement": {"margin": 0.05, "all methods": {"on_each_member's_sign": {"agree": 6, "disagree": 0}, "on_each_pair's_order": {"agree": 14, "disagree": 1}}, "PBE0-D3(BJ) against ωB97M-V": {"on_each_member's_sign": {"agree": 6, "disagree": 0}, "on_each_pair's_order": {"agree": 14, "disagree": 0, "too_close_to_tell": 1}, "mean_difference": -0.0317, "mean_absolute_difference_as_percent_of_the_mean_size": 9.6, "mean_absolute_difference_in_changes_between_members_as_percent_of_their_mean_size": 23.8}, "r²SCAN-D4 against ωB97M-V": {"on_each_member's_sign": {"agree": 6, "disagree": 0}, "on_each_pair's_order": {"agree": 14, "disagree": 1}, "mean_difference": 0.123, "mean_absolute_difference_as_percent_of_the_mean_size": 17.4, "mean_absolute_difference_in_changes_between_members_as_percent_of_their_mean_size": 37.0}, "B2GP-PLYP-D3(BJ) against ωB97M-V": {"on_each_member's_sign": {"agree": 6, "disagree": 0}, "on_each_pair's_order": {"agree": 15, "disagree": 0}, "mean_difference": 0.0417, "mean_absolute_difference_as_percent_of_the_mean_size": 4.7, "mean_absolute_difference_in_changes_between_members_as_percent_of_their_mean_size": 12.0}, "CCSD(T) against ωB97M-V": {"on_each_member's_sign": {"agree": 6, "disagree": 0}, "on_each_pair's_order": {"agree": 15, "disagree": 0}, "mean_difference": -0.05, "mean_absolute_difference_as_percent_of_the_mean_size": 6.8, "mean_absolute_difference_in_changes_between_members_as_percent_of_their_mean_size": 12.9}}}, {"quantity": "the threshold at 0 K of dissociative ionisation, in eV", "methods_and_checks": ["A threshold is the least energy that an electron has to bring for the parts at rest, with no barrier or resonance calculated, and a negative one means that the step gives out energy. Single points in PySCF, in a triple-zeta basis with diffuse functions (quadruple zeta for CCSD(T)), on ωB97X-D3(BJ) structures, with a shared spin–orbit shift and, unless the value is vertical, zero-point energy. A member may never have been made. Each ion has the lowest form that any start reached. Other isomers weren't searched for, and may lie lower. The check that follows covers only the members that are marked as within it. On 16 measured thresholds of dissociative ionisation (of halomethanes, three hydrides and three carbonyls), ωB97M-V is off by a mean of 0.25 eV (2.1%), which passes the limit of 3% that was set beforehand, as do its trends."], "members": [{"member": "e⁻ + WF → W⁺ + F + 2 e⁻", "note": "The spin–orbit shift, which is only rough for a transition metal's ions, is 0.21 eV for this value.", "ωB97M-V": 13.03, "PBE0-D3(BJ)": 13.07, "r²SCAN-D4": 13.34, "B2GP-PLYP-D3(BJ)": 13.0, "CCSD(T)": 12.98}, {"member": "e⁻ + WFCl → WCl⁺ + F + 2 e⁻", "note": "The methods disagree on the spin of WFCl: the quintet is lower in PBE0-D3(BJ) and r²SCAN-D4, by up to 0.44 eV. The relaxed WFCl is taken as the triplet in every method. The methods disagree on the spin of WFCl: the singlet is lower in r²SCAN-D4, by up to 0.13 eV. The relaxed WFCl is taken as the triplet in every method.", "ωB97M-V": 14.15, "PBE0-D3(BJ)": 13.62, "r²SCAN-D4": 13.64, "B2GP-PLYP-D3(BJ)": 14.0, "CCSD(T)": 13.93}, {"member": "e⁻ + WFCl2 → WCl2⁺ + F + 2 e⁻", "ωB97M-V": 13.79, "PBE0-D3(BJ)": 13.64, "r²SCAN-D4": 13.73, "B2GP-PLYP-D3(BJ)": 13.67, "CCSD(T)": 13.66}, {"member": "e⁻ + WFCl3 → WCl3⁺ + F + 2 e⁻", "note": "The singlet of WCl3⁺ lies too close to its triplet to be sure of its spin.", "ωB97M-V": 13.39, "PBE0-D3(BJ)": 13.21, "r²SCAN-D4": 13.32, "B2GP-PLYP-D3(BJ)": 13.24, "CCSD(T)": 13.26}, {"member": "e⁻ + WFCl4 → WCl4⁺ + F + 2 e⁻", "ωB97M-V": 12.49, "PBE0-D3(BJ)": 12.32, "r²SCAN-D4": 12.46, "B2GP-PLYP-D3(BJ)": 12.32, "CCSD(T)": 12.42}, {"member": "e⁻ + WFCl5 → WCl5⁺ + F + 2 e⁻", "ωB97M-V": 12.4, "PBE0-D3(BJ)": 12.26, "r²SCAN-D4": 12.48, "B2GP-PLYP-D3(BJ)": 12.27, "CCSD(T)": 12.35}], "agreement": {"margin": 0.05, "all methods": {"on_each_member's_sign": {"agree": 6, "disagree": 0}, "on_each_pair's_order": {"agree": 12, "disagree": 1, "too_close_to_tell": 2}}, "PBE0-D3(BJ) against ωB97M-V": {"on_each_member's_sign": {"agree": 6, "disagree": 0}, "on_each_pair's_order": {"agree": 14, "disagree": 0, "too_close_to_tell": 1}, "mean_difference": -0.188, "mean_absolute_difference_as_percent_of_the_mean_size": 1.5, "mean_absolute_difference_in_changes_between_members_as_percent_of_their_mean_size": 23.0}, "r²SCAN-D4 against ωB97M-V": {"on_each_member's_sign": {"agree": 6, "disagree": 0}, "on_each_pair's_order": {"agree": 12, "disagree": 1, "too_close_to_tell": 2}, "mean_difference": -0.0467, "mean_absolute_difference_as_percent_of_the_mean_size": 1.3, "mean_absolute_difference_in_changes_between_members_as_percent_of_their_mean_size": 35.2}, "B2GP-PLYP-D3(BJ) against ωB97M-V": {"on_each_member's_sign": {"agree": 6, "disagree": 0}, "on_each_pair's_order": {"agree": 14, "disagree": 0, "too_close_to_tell": 1}, "mean_difference": -0.125, "mean_absolute_difference_as_percent_of_the_mean_size": 0.9, "mean_absolute_difference_in_changes_between_members_as_percent_of_their_mean_size": 6.2}, "CCSD(T) against ωB97M-V": {"on_each_member's_sign": {"agree": 6, "disagree": 0}, "on_each_pair's_order": {"agree": 15, "disagree": 0}, "mean_difference": -0.108, "mean_absolute_difference_as_percent_of_the_mean_size": 0.8, "mean_absolute_difference_in_changes_between_members_as_percent_of_their_mean_size": 8.8}}}, {"quantity": "the threshold at 0 K of dissociative attachment, with the electron on what remains, in eV", "methods_and_checks": ["A threshold is the least energy that an electron has to bring for the parts at rest, with no barrier or resonance calculated, and a negative one means that the step gives out energy. Single points in PySCF, in a triple-zeta basis with diffuse functions (quadruple zeta for CCSD(T)), on ωB97X-D3(BJ) structures, with a shared spin–orbit shift and, unless the value is vertical, zero-point energy. A member may never have been made. Each ion has the lowest form that any start reached. Other isomers weren't searched for, and may lie lower. Thresholds of attachment aren't checked against measurements."], "members": [{"member": "e⁻ + WF → W⁻ + F", "ωB97M-V": 4.4, "PBE0-D3(BJ)": 4.49, "r²SCAN-D4": 4.73, "B2GP-PLYP-D3(BJ)": 4.46, "CCSD(T)": 4.24}, {"member": "e⁻ + WFCl → WCl⁻ + F", "note": "The methods disagree on the spin of WFCl: the quintet is lower in PBE0-D3(BJ) and r²SCAN-D4, by up to 0.44 eV. The relaxed WFCl is taken as the triplet in every method. The methods disagree on the spin of WFCl: the singlet is lower in r²SCAN-D4, by up to 0.13 eV. The relaxed WFCl is taken as the triplet in every method.", "ωB97M-V": 4.55, "PBE0-D3(BJ)": 4.29, "r²SCAN-D4": 4.38, "B2GP-PLYP-D3(BJ)": 4.6, "CCSD(T)": 4.35}, {"member": "e⁻ + WFCl2 → WCl2⁻ + F", "note": "The methods disagree on the spin of WCl2⁻: the sextet is lower in PBE0-D3(BJ) and r²SCAN-D4, by up to 0.41 eV. The relaxed WCl2⁻ is taken as the quartet in every method.", "ωB97M-V": 3.61, "PBE0-D3(BJ)": 3.84, "r²SCAN-D4": 4.16, "B2GP-PLYP-D3(BJ)": 3.72, "CCSD(T)": 3.62}, {"member": "e⁻ + WFCl3 → WCl3⁻ + F", "ωB97M-V": 3.23, "PBE0-D3(BJ)": 3.2, "r²SCAN-D4": 3.52, "B2GP-PLYP-D3(BJ)": 3.36, "CCSD(T)": 3.15}, {"member": "e⁻ + WFCl4 → WCl4⁻ + F", "ωB97M-V": 1.94, "PBE0-D3(BJ)": 2.1, "r²SCAN-D4": 2.53, "B2GP-PLYP-D3(BJ)": 2.25, "CCSD(T)": 2.03}, {"member": "e⁻ + WFCl5 → WCl5⁻ + F", "note": "CCSD(T) is unsure, since its triples move it by 0.85 eV for this value.", "ωB97M-V": 0.0, "PBE0-D3(BJ)": 0.42, "r²SCAN-D4": 1.03, "B2GP-PLYP-D3(BJ)": 0.6, "CCSD(T)": 0.28}], "agreement": {"margin": 0.05, "all methods": {"on_each_member's_sign": {"agree": 5, "disagree": 0, "too_close_to_tell": 1}, "on_each_pair's_order": {"agree": 14, "disagree": 1}}, "PBE0-D3(BJ) against ωB97M-V": {"on_each_member's_sign": {"agree": 5, "disagree": 0, "too_close_to_tell": 1}, "on_each_pair's_order": {"agree": 14, "disagree": 1}, "mean_difference": 0.102, "mean_absolute_difference_as_percent_of_the_mean_size": 6.7, "mean_absolute_difference_in_changes_between_members_as_percent_of_their_mean_size": 13.9}, "r²SCAN-D4 against ωB97M-V": {"on_each_member's_sign": {"agree": 5, "disagree": 0, "too_close_to_tell": 1}, "on_each_pair's_order": {"agree": 14, "disagree": 1}, "mean_difference": 0.437, "mean_absolute_difference_as_percent_of_the_mean_size": 16.7, "mean_absolute_difference_in_changes_between_members_as_percent_of_their_mean_size": 23.3}, "B2GP-PLYP-D3(BJ) against ωB97M-V": {"on_each_member's_sign": {"agree": 5, "disagree": 0, "too_close_to_tell": 1}, "on_each_pair's_order": {"agree": 15, "disagree": 0}, "mean_difference": 0.21, "mean_absolute_difference_as_percent_of_the_mean_size": 7.1, "mean_absolute_difference_in_changes_between_members_as_percent_of_their_mean_size": 11.5}, "CCSD(T) against ωB97M-V": {"on_each_member's_sign": {"agree": 5, "disagree": 0, "too_close_to_tell": 1}, "on_each_pair's_order": {"agree": 15, "disagree": 0}, "mean_difference": -0.01, "mean_absolute_difference_as_percent_of_the_mean_size": 4.6, "mean_absolute_difference_in_changes_between_members_as_percent_of_their_mean_size": 10.6}}}]}